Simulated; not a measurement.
{"material": "amorphous Ta₀.₆Al₀.₄O₁.₈N₀.₂ on 4H-SiC", "family": "amorphous insulators on GaN and silicon carbide", "design": {"channel": "4H-SiC", "host": "Ta", "guest": "Al", "share": 0.4, "nitrogen": 0.1}, "what": "one periodic stack of amorphous Ta₀.₆Al₀.₄O₁.₈N₀.₂ and 4H-SiC(0001), with two interfaces", "formula": "Al13Ta20C120H24N7O71Si120", "method": "Quenched from the melt with the learned potential PET-MAD, and partly relaxed in r²SCAN with the channel's inner planes held. The barriers use this stack's line-up, HSE06 edges for the channel, and dielectric-dependent PBE0 edges for the vibrating glass. The channel is two mirrored halves, whose backs are capped with hydrogen and face each other across a gap.", "check_against_measurements": {"summary": "Barriers for holes were compared with 18 photoemission values from three groups, mostly of simple oxides on GaN. A change of insulator within one group's values was 0.63 eV off, against 1.03 eV for predicting no change, but among the metal oxides alone it was hardly better than predicting no change. Barriers for electrons failed the same check (1.6 eV off, no better than no change), and oxynitrides, the interface's own dipole and the other properties are unchecked.", "properties": {"barrier for holes": {"bar": "missed, with an error in a change of 0.63 eV, where 0.5 was allowed and predicting no change gives 1.03", "least_change_taken_as_resolved": "0.65 eV"}}, "failed": {"barrier for electrons": "an error in a change of 1.63 eV, against a bar of 0.50 and 1.60 for predicting no change"}}, "known_limit": "Against 12 measured cases on GaN and SiC, ten of this method's conduction edges were within about 0.8 eV, as often high as low. MgO's was about 3 eV too low, and that of an oxide of Al and Ti 1.5 eV too high. So a change in the barrier for electrons between insulators was no better than predicting none.", "caveats": ["By our own rule, a cell is partly crystallised if its cations' strongest Bragg peak is over half a perfect crystal's. Glassy ones have 0.15 to 0.4 of it, and some lie between.", "The hybrid's gaps of these glasses can miss those of real films by about 2 eV either way. Silica's is 9.9 eV against a measured 8.9 (Afanas'ev and Stesmans, 2000), and MgO's barriers on GaN are 2.3 eV for holes and 0.1 for electrons, against a measured 1.2 and 2.8 (Supardan and colleagues, 2019)."], "quench_ps": 13.8, "partly_crystallised": false, "strongest_bragg_peak_of_the_cations": 0.299, "barriers_ev": {"electrons": 0.241, "holes": 2.077}, "r2scan_gap_at_one_k_point_ev": 2.295, "largest_force_left_ev_angstrom": 0.14, "structure_from_learned_potential": {"lattice_angstrom": [[9.228, 5.328, 0.0], [-9.228, 5.328, 0.0], [0.0, 0.0, 45.258]], "sites_fractional": [["Si", 0.9953, 0.4972, 0.6074], ["Si", 0.1686, 0.8367, 0.607], ["Si", 0.0034, 0.0074, 0.6082], ["Si", 0.1657, 0.3365, 0.6042], ["Si", 0.3321, 0.6683, 0.6056], ["Si", 0.3325, 0.1728, 0.6059], ["Si", 0.4975, 0.5056, 0.6055], ["Si", 0.6686, 0.8374, 0.6051], ["Si", 0.4996, 0.0009, 0.6054], ["Si", 0.6661, 0.3325, 0.6039], ["Si", 0.8295, 0.6637, 0.6069], ["Si", 0.8338, 0.1687, 0.6059], ["C", 0.1639, 0.667, 0.5933], ["C", 0.333, 0.0034, 0.5922], ["C", 0.1661, 0.1687, 0.5911], ["C", 0.3326, 0.5036, 0.591], ["C", 0.5, 0.8343, 0.5915], ["C", 0.5001, 0.3384, 0.592], ["C", 0.6672, 0.6694, 0.592], ["C", 0.835, 0.002, 0.5925], ["C", 0.6656, 0.1655, 0.5913], ["C", 0.8335, 0.5015, 0.5916], ["C", 0.9989, 0.8349, 0.5946], ["C", 0.9983, 0.3357, 0.5912], ["Si", 0.1658, 0.6663, 0.5507], ["Si", 0.333, 0.0006, 0.5503], ["Si", 0.1661, 0.1665, 0.55], ["Si", 0.3332, 0.5007, 0.5497], ["Si", 0.5001, 0.8335, 0.5499], ["Si", 0.4996, 0.3343, 0.55], ["Si", 0.6669, 0.667, 0.5501], ["Si", 0.8341, 0.0005, 0.5504], ["Si", 0.6665, 0.1661, 0.5498], ["Si", 0.8339, 0.5006, 0.55], ["Si", 0.9998, 0.8338, 0.5511], ["Si", 0.9994, 0.3339, 0.55], ["C", 0.1667, 0.5, 0.5361], ["C", 0.3333, 0.8333, 0.5361], ["C", 0.1667, 1.0, 0.5361], ["C", 0.3333, 0.3333, 0.5361], ["C", 0.5, 0.6667, 0.5361], ["C", 0.5, 0.1667, 0.5361], ["C", 0.6667, 0.5, 0.5361], ["C", 0.8333, 0.8333, 0.5361], ["C", 0.6667, 1.0, 0.5361], ["C", 0.8333, 0.3333, 0.5361], ["C", 0.0, 0.6667, 0.5361], ["C", 0.0, 0.1667, 0.5361], ["Si", 0.1667, 0.5, 0.4942], ["Si", 0.3333, 0.8333, 0.4942], ["Si", 0.1667, 1.0, 0.4942], ["Si", 0.3333, 0.3333, 0.4942], ["Si", 0.5, 0.6667, 0.4942], ["Si", 0.5, 0.1667, 0.4942], ["Si", 0.6667, 0.5, 0.4942], ["Si", 0.8333, 0.8333, 0.4942], ["Si", 0.6667, 1.0, 0.4942], ["Si", 0.8333, 0.3333, 0.4942], ["Si", 0.0, 0.6667, 0.4942], ["Si", 0.0, 0.1667, 0.4942], ["C", 0.1667, 0.6667, 0.4803], ["C", 0.3333, 0.0, 0.4803], ["C", 0.1667, 0.1667, 0.4803], ["C", 0.3333, 0.5, 0.4803], ["C", 0.5, 0.8333, 0.4803], ["C", 0.5, 0.3333, 0.4803], ["C", 0.6667, 0.6667, 0.4803], ["C", 0.8333, 0.0, 0.4803], ["C", 0.6667, 0.1667, 0.4803], ["C", 0.8333, 0.5, 0.4803], ["C", 0.0, 0.8333, 0.4803], ["C", 0.0, 0.3333, 0.4803], ["Si", 0.1667, 0.6667, 0.4386], ["Si", 0.3333, 0.0, 0.4386], ["Si", 0.1667, 0.1667, 0.4386], ["Si", 0.3333, 0.5, 0.4386], ["Si", 0.5, 0.8333, 0.4386], ["Si", 0.5, 0.3333, 0.4386], ["Si", 0.6667, 0.6667, 0.4386], ["Si", 0.8333, 0.0, 0.4386], ["Si", 0.6667, 0.1667, 0.4386], ["Si", 0.8333, 0.5, 0.4386], ["Si", 0.0, 0.8333, 0.4386], ["Si", 0.0, 0.3333, 0.4386], ["C", 1.0, 0.5, 0.4248], ["C", 0.1667, 0.8333, 0.4248], ["C", 0.0, 0.0, 0.4248], ["C", 0.1667, 0.3333, 0.4248], ["C", 0.3333, 0.6667, 0.4248], ["C", 0.3333, 0.1667, 0.4248], ["C", 0.5, 0.5, 0.4248], ["C", 0.6667, 0.8333, 0.4248], ["C", 0.5, 1.0, 0.4248], ["C", 0.6667, 0.3333, 0.4248], ["C", 0.8333, 0.6667, 0.4248], ["C", 0.8333, 0.1667, 0.4248], ["Si", 1.0, 0.5, 0.383], ["Si", 0.1667, 0.8333, 0.383], ["Si", 0.0, 0.0, 0.383], ["Si", 0.1667, 0.3333, 0.383], ["Si", 0.3333, 0.6667, 0.383], ["Si", 0.3333, 0.1667, 0.383], ["Si", 0.5, 0.5, 0.383], ["Si", 0.6667, 0.8333, 0.383], ["Si", 0.5, 1.0, 0.383], ["Si", 0.6667, 0.3333, 0.383], ["Si", 0.8333, 0.6667, 0.383], ["Si", 0.8333, 0.1667, 0.383], ["C", 0.1667, 0.6667, 0.369], ["C", 0.3333, 0.0, 0.369], ["C", 0.1667, 0.1667, 0.369], ["C", 0.3333, 0.5, 0.369], ["C", 0.5, 0.8333, 0.369], ["C", 0.5, 0.3333, 0.369], ["C", 0.6667, 0.6667, 0.369], ["C", 0.8333, 0.0, 0.369], ["C", 0.6667, 0.1667, 0.369], ["C", 0.8333, 0.5, 0.369], ["C", 0.0, 0.8333, 0.369], ["C", 0.0, 0.3333, 0.369], ["H", 0.1667, 0.6667, 0.3454], ["H", 0.3333, 0.0, 0.3454], ["H", 0.1667, 0.1667, 0.3454], ["H", 0.3333, 0.5, 0.3454], ["H", 0.5, 0.8333, 0.3454], ["H", 0.5, 0.3333, 0.3454], ["H", 0.6667, 0.6667, 0.3454], ["H", 0.8333, 0.0, 0.3454], ["H", 0.6667, 0.1667, 0.3454], ["H", 0.8333, 0.5, 0.3454], ["H", 0.0, 0.8333, 0.3454], ["H", 0.0, 0.3333, 0.3454], ["Si", 0.9981, 0.5009, 0.9987], ["Si", 0.1724, 0.8386, 0.9981], ["Si", 0.999, 0.0013, 0.999], ["Si", 0.1693, 0.3362, 0.0005], ["Si", 0.3335, 0.6716, 0.0001], ["Si", 0.3353, 0.1711, 0.0006], ["Si", 0.5009, 0.5072, 0.0004], ["Si", 0.6691, 0.8372, 0.0], ["Si", 0.4988, 0.0069, 0.9988], ["Si", 0.6713, 0.3378, 0.999], ["Si", 0.8349, 0.6747, 0.0012], ["Si", 0.8363, 0.1678, 0.0019], ["C", 0.1658, 0.6681, 0.0128], ["C", 0.335, 0.005, 0.014], ["C", 0.1669, 0.168, 0.0136], ["C", 0.3336, 0.5048, 0.0143], ["C", 0.5017, 0.8395, 0.0128], ["C", 0.5034, 0.3387, 0.0133], ["C", 0.6671, 0.6714, 0.0145], ["C", 0.8335, 0.001, 0.0145], ["C", 0.6678, 0.1694, 0.0133], ["C", 0.8344, 0.5049, 0.0138], ["C", 0.0045, 0.8378, 0.0133], ["C", 0.0021, 0.3367, 0.0138], ["Si", 0.1661, 0.6666, 0.055], ["Si", 0.3334, 0.0007, 0.0555], ["Si", 0.1665, 0.1664, 0.0554], ["Si", 0.3332, 0.5009, 0.0558], ["Si", 0.5004, 0.8348, 0.0552], ["Si", 0.501, 0.3344, 0.0553], ["Si", 0.6666, 0.6674, 0.0559], ["Si", 0.8332, 0.9997, 0.0559], ["Si", 0.6663, 0.1669, 0.0554], ["Si", 0.8335, 0.5008, 0.0555], ["Si", 0.0014, 0.8343, 0.0552], ["Si", 0.0008, 0.3344, 0.0556], ["C", 0.1667, 0.5, 0.0694], ["C", 0.3333, 0.8333, 0.0694], ["C", 0.1667, 1.0, 0.0694], ["C", 0.3333, 0.3333, 0.0694], ["C", 0.5, 0.6667, 0.0694], ["C", 0.5, 0.1667, 0.0694], ["C", 0.6667, 0.5, 0.0694], ["C", 0.8333, 0.8333, 0.0694], ["C", 0.6667, 1.0, 0.0694], ["C", 0.8333, 0.3333, 0.0694], ["C", 0.0, 0.6667, 0.0694], ["C", 0.0, 0.1667, 0.0694], ["Si", 0.1667, 0.5, 0.1113], ["Si", 0.3333, 0.8333, 0.1113], ["Si", 0.1667, 1.0, 0.1113], ["Si", 0.3333, 0.3333, 0.1113], ["Si", 0.5, 0.6667, 0.1113], ["Si", 0.5, 0.1667, 0.1113], ["Si", 0.6667, 0.5, 0.1113], ["Si", 0.8333, 0.8333, 0.1113], ["Si", 0.6667, 1.0, 0.1113], ["Si", 0.8333, 0.3333, 0.1113], ["Si", 0.0, 0.6667, 0.1113], ["Si", 0.0, 0.1667, 0.1113], ["C", 0.1667, 0.6667, 0.1252], ["C", 0.3333, 0.0, 0.1252], ["C", 0.1667, 0.1667, 0.1252], ["C", 0.3333, 0.5, 0.1252], ["C", 0.5, 0.8333, 0.1252], ["C", 0.5, 0.3333, 0.1252], ["C", 0.6667, 0.6667, 0.1252], ["C", 0.8333, 0.0, 0.1252], ["C", 0.6667, 0.1667, 0.1252], ["C", 0.8333, 0.5, 0.1252], ["C", 0.0, 0.8333, 0.1252], ["C", 0.0, 0.3333, 0.1252], ["Si", 0.1667, 0.6667, 0.1669], ["Si", 0.3333, 0.0, 0.1669], ["Si", 0.1667, 0.1667, 0.1669], ["Si", 0.3333, 0.5, 0.1669], ["Si", 0.5, 0.8333, 0.1669], ["Si", 0.5, 0.3333, 0.1669], ["Si", 0.6667, 0.6667, 0.1669], ["Si", 0.8333, 0.0, 0.1669], ["Si", 0.6667, 0.1667, 0.1669], ["Si", 0.8333, 0.5, 0.1669], ["Si", 0.0, 0.8333, 0.1669], ["Si", 0.0, 0.3333, 0.1669], ["C", 1.0, 0.5, 0.1807], ["C", 0.1667, 0.8333, 0.1807], ["C", 0.0, 0.0, 0.1807], ["C", 0.1667, 0.3333, 0.1807], ["C", 0.3333, 0.6667, 0.1807], ["C", 0.3333, 0.1667, 0.1807], ["C", 0.5, 0.5, 0.1807], ["C", 0.6667, 0.8333, 0.1807], ["C", 0.5, 1.0, 0.1807], ["C", 0.6667, 0.3333, 0.1807], ["C", 0.8333, 0.6667, 0.1807], ["C", 0.8333, 0.1667, 0.1807], ["Si", 1.0, 0.5, 0.2225], ["Si", 0.1667, 0.8333, 0.2225], ["Si", 0.0, 0.0, 0.2225], ["Si", 0.1667, 0.3333, 0.2225], ["Si", 0.3333, 0.6667, 0.2225], ["Si", 0.3333, 0.1667, 0.2225], ["Si", 0.5, 0.5, 0.2225], ["Si", 0.6667, 0.8333, 0.2225], ["Si", 0.5, 1.0, 0.2225], ["Si", 0.6667, 0.3333, 0.2225], ["Si", 0.8333, 0.6667, 0.2225], ["Si", 0.8333, 0.1667, 0.2225], ["C", 0.1667, 0.6667, 0.2365], ["C", 0.3333, 0.0, 0.2365], ["C", 0.1667, 0.1667, 0.2365], ["C", 0.3333, 0.5, 0.2365], ["C", 0.5, 0.8333, 0.2365], ["C", 0.5, 0.3333, 0.2365], ["C", 0.6667, 0.6667, 0.2365], ["C", 0.8333, 0.0, 0.2365], ["C", 0.6667, 0.1667, 0.2365], ["C", 0.8333, 0.5, 0.2365], ["C", 0.0, 0.8333, 0.2365], ["C", 0.0, 0.3333, 0.2365], ["H", 0.1667, 0.6667, 0.2601], ["H", 0.3333, 0.0, 0.2601], ["H", 0.1667, 0.1667, 0.2601], ["H", 0.3333, 0.5, 0.2601], ["H", 0.5, 0.8333, 0.2601], ["H", 0.5, 0.3333, 0.2601], ["H", 0.6667, 0.6667, 0.2601], ["H", 0.8333, 0.0, 0.2601], ["H", 0.6667, 0.1667, 0.2601], ["H", 0.8333, 0.5, 0.2601], ["H", 0.0, 0.8333, 0.2601], ["H", 0.0, 0.3333, 0.2601], ["O", 0.9771, 0.9306, 0.8084], ["O", 0.4467, 0.2608, 0.8623], ["O", 0.0057, 0.3479, 0.9065], ["O", 0.4881, 0.9863, 0.6414], ["Ta", 0.3374, 0.3392, 0.9389], ["N", 0.968, 0.483, 0.961], ["Al", 0.5618, 0.3933, 0.8361], ["Ta", 0.8814, 0.8019, 0.7713], ["O", 0.6616, 0.8298, 0.6424], ["N", 0.3753, 0.4113, 0.7434], ["O", 0.6363, 0.8364, 0.8628], ["Al", 0.1088, 0.1945, 0.6634], ["O", 0.7441, 0.4353, 0.8386], ["O", 0.1646, 0.3413, 0.6397], ["N", 0.6839, 0.1819, 0.9129], ["Ta", 0.7683, 0.376, 0.7314], ["Ta", 0.7427, 0.4749, 0.6702], ["O", 0.0463, 0.5137, 0.8194], ["O", 0.4932, 0.9841, 0.8624], ["Ta", 0.5093, 0.6909, 0.665], ["O", 0.2288, 0.5595, 0.8656], ["Ta", 0.8693, 0.471, 0.8066], ["O", 0.8131, 0.5508, 0.7093], ["O", 0.6631, 0.6957, 0.9142], ["O", 0.5823, 0.308, 0.7438], ["O", 0.2152, 0.5377, 0.7198], ["Al", 0.822, 0.5295, 0.9485], ["O", 0.8273, 0.679, 0.9646], ["O", 0.0331, 0.8311, 0.7485], ["O", 0.2384, 0.2359, 0.6929], ["Al", 0.4428, 0.8189, 0.7815], ["O", 0.4995, 0.3404, 0.9193], ["O", 0.4612, 0.7162, 0.7517], ["N", 0.4858, 0.5233, 0.9629], ["Ta", 0.6254, 0.0861, 0.8242], ["O", 0.8071, 0.6359, 0.6433], ["O", 0.7589, 0.1158, 0.8567], ["O", 0.6699, 0.3297, 0.6396], ["O", 0.9145, 0.6815, 0.8036], ["Al", 0.9258, 0.3193, 0.6652], ["O", 0.9754, 0.4801, 0.6439], ["O", 0.1677, 0.0078, 0.8464], ["O", 0.9774, 0.9918, 0.9639], ["O", 0.7988, 0.9809, 0.9122], ["O", 0.5315, 0.3835, 0.7983], ["Ta", 0.176, 0.392, 0.8868], ["Al", 0.2058, 0.6547, 0.8367], ["O", 0.9693, 0.8384, 0.9155], ["Ta", 0.1784, 0.3484, 0.7228], ["O", 0.4626, 0.1075, 0.8207], ["Al", 0.3911, 0.2317, 0.6775], ["Ta", 0.5194, 0.182, 0.9322], ["O", 0.8463, 0.1688, 0.9652], ["O", 0.4383, 0.801, 0.6914], ["O", 0.882, 0.4802, 0.7637], ["O", 0.0292, 0.2716, 0.6889], ["Ta", 0.6886, 0.7061, 0.8726], ["O", 0.1883, 0.8446, 0.6435], ["Ta", 0.0123, 0.7168, 0.8952], ["Al", 0.3283, 0.7291, 0.7259], ["N", 0.6315, 0.9755, 0.7913], ["Ta", 0.3404, 0.8999, 0.6715], ["O", 0.3494, 0.1896, 0.9637], ["Al", 0.2216, 0.9102, 0.7401], ["Al", 0.8494, 0.8786, 0.9378], ["O", 0.6998, 0.6607, 0.7581], ["Ta", 0.1018, 0.1378, 0.8221], ["Ta", 0.4925, 0.6774, 0.9382], ["O", 0.5608, 0.6442, 0.7008], ["O", 0.5559, 0.3889, 0.684], ["O", 0.8612, 0.5411, 0.9101], ["O", 0.4934, 0.5324, 0.6416], ["O", 0.3516, 0.6929, 0.9634], ["O", 0.8404, 0.1734, 0.6414], ["O", 0.2213, 0.8101, 0.7077], ["O", 0.7725, 0.2553, 0.8021], ["O", 0.1987, 0.8484, 0.9631], ["Ta", 0.8297, 0.1163, 0.7719], ["O", 0.6725, 0.8272, 0.963], ["O", 0.4863, 0.0203, 0.9622], ["O", 0.5611, 0.5434, 0.8528], ["O", 0.8014, 0.3346, 0.6893], ["O", 0.2084, 0.2479, 0.9076], ["O", 0.0431, 0.2532, 0.7513], ["O", 0.3239, 0.841, 0.757], ["O", 0.0179, 0.0313, 0.6439], ["Ta", 0.6605, 0.0052, 0.8915], ["N", 0.6842, 0.3394, 0.9605], ["N", 0.3608, 0.0326, 0.9072], ["O", 0.329, 0.1873, 0.6414], ["O", 0.2493, 0.2251, 0.797], ["O", 0.1738, 0.7319, 0.912], ["O", 0.2961, 0.0915, 0.7506], ["O", 0.8805, 0.7566, 0.8613], ["O", 0.3429, 0.6769, 0.6422], ["O", 0.3503, 0.5158, 0.9135], ["O", 0.9572, 0.1652, 0.8057], ["Al", 0.0164, 0.8191, 0.8328], ["O", 0.4865, 0.8475, 0.9176], ["Ta", 0.3625, 0.0645, 0.864], ["Ta", 0.8652, 0.3044, 0.9378], ["Ta", 0.41, 0.2809, 0.7658], ["O", 0.8516, 0.9584, 0.7596], ["O", 0.1106, 0.7441, 0.8535], ["O", 0.3487, 0.7543, 0.8141], ["O", 0.1385, 0.27, 0.8535], ["Al", 0.3226, 0.8653, 0.934], ["Al", 0.5313, 0.6064, 0.7393], ["O", 0.1854, 0.3328, 0.9646], ["O", 0.391, 0.0743, 0.689], ["O", 0.7767, 0.2013, 0.7416]]}, "structure_after_r2scan": {"lattice_angstrom": [[9.228, 5.328, 0.0], [-9.228, 5.328, 0.0], [0.0, 0.0, 45.258]], "sites_fractional": [["Si", 0.993, 0.4934, 0.607], ["Si", 0.1679, 0.8338, 0.6071], ["Si", 0.0022, 0.0038, 0.6078], ["Si", 0.163, 0.334, 0.6039], ["Si", 0.3321, 0.6654, 0.6055], ["Si", 0.3307, 0.171, 0.6059], ["Si", 0.4966, 0.5015, 0.6051], ["Si", 0.6675, 0.8334, 0.6052], ["Si", 0.4993, 0.9982, 0.6051], ["Si", 0.6646, 0.3287, 0.6037], ["Si", 0.8294, 0.6601, 0.6067], ["Si", 0.8318, 0.1644, 0.6053], ["C", 0.1633, 0.6641, 0.5936], ["C", 0.3322, 0.0018, 0.5926], ["C", 0.1652, 0.1671, 0.5911], ["C", 0.3313, 0.5003, 0.5911], ["C", 0.4995, 0.8317, 0.5915], ["C", 0.4988, 0.3348, 0.592], ["C", 0.6667, 0.6661, 0.5921], ["C", 0.8336, 0.9981, 0.5923], ["C", 0.6646, 0.1627, 0.591], ["C", 0.832, 0.4982, 0.5914], ["C", 0.9984, 0.8318, 0.5946], ["C", 0.9967, 0.3329, 0.5909], ["Si", 0.1656, 0.6657, 0.5507], ["Si", 0.3329, 0.0005, 0.5504], ["Si", 0.1661, 0.1663, 0.5499], ["Si", 0.333, 0.5002, 0.5497], ["Si", 0.5001, 0.833, 0.5499], ["Si", 0.4994, 0.3337, 0.55], ["Si", 0.6669, 0.6665, 0.5501], ["Si", 0.8336, 0.9996, 0.5503], ["Si", 0.6663, 0.1655, 0.5497], ["Si", 0.8336, 0.4999, 0.5499], ["Si", 0.9997, 0.8331, 0.5511], ["Si", 0.9991, 0.3335, 0.5498], ["C", 0.1667, 0.5, 0.5361], ["C", 0.3333, 0.8333, 0.5361], ["C", 0.1667, 1.0, 0.5361], ["C", 0.3333, 0.3333, 0.5361], ["C", 0.5, 0.6667, 0.5361], ["C", 0.5, 0.1667, 0.5361], ["C", 0.6667, 0.5, 0.5361], ["C", 0.8333, 0.8333, 0.5361], ["C", 0.6667, 1.0, 0.5361], ["C", 0.8333, 0.3333, 0.5361], ["C", 0.0, 0.6667, 0.5361], ["C", 0.0, 0.1667, 0.5361], ["Si", 0.1667, 0.5, 0.4942], ["Si", 0.3333, 0.8333, 0.4942], ["Si", 0.1667, 1.0, 0.4942], ["Si", 0.3333, 0.3333, 0.4942], ["Si", 0.5, 0.6667, 0.4942], ["Si", 0.5, 0.1667, 0.4942], ["Si", 0.6667, 0.5, 0.4942], ["Si", 0.8333, 0.8333, 0.4942], ["Si", 0.6667, 1.0, 0.4942], ["Si", 0.8333, 0.3333, 0.4942], ["Si", 0.0, 0.6667, 0.4942], ["Si", 0.0, 0.1667, 0.4942], ["C", 0.1667, 0.6667, 0.4803], ["C", 0.3333, 0.0, 0.4803], ["C", 0.1667, 0.1667, 0.4803], ["C", 0.3333, 0.5, 0.4803], ["C", 0.5, 0.8333, 0.4803], ["C", 0.5, 0.3333, 0.4803], ["C", 0.6667, 0.6667, 0.4803], ["C", 0.8333, 0.0, 0.4803], ["C", 0.6667, 0.1667, 0.4803], ["C", 0.8333, 0.5, 0.4803], ["C", 0.0, 0.8333, 0.4803], ["C", 0.0, 0.3333, 0.4803], ["Si", 0.1667, 0.6667, 0.4386], ["Si", 0.3333, 0.0, 0.4386], ["Si", 0.1667, 0.1667, 0.4386], ["Si", 0.3333, 0.5, 0.4386], ["Si", 0.5, 0.8333, 0.4386], ["Si", 0.5, 0.3333, 0.4386], ["Si", 0.6667, 0.6667, 0.4386], ["Si", 0.8333, 0.0, 0.4386], ["Si", 0.6667, 0.1667, 0.4386], ["Si", 0.8333, 0.5, 0.4386], ["Si", 0.0, 0.8333, 0.4386], ["Si", 0.0, 0.3333, 0.4386], ["C", 1.0, 0.5, 0.4248], ["C", 0.1667, 0.8333, 0.4248], ["C", 0.0, 0.0, 0.4248], ["C", 0.1667, 0.3333, 0.4248], ["C", 0.3333, 0.6667, 0.4248], ["C", 0.3333, 0.1667, 0.4248], ["C", 0.5, 0.5, 0.4248], ["C", 0.6667, 0.8333, 0.4248], ["C", 0.5, 1.0, 0.4248], ["C", 0.6667, 0.3333, 0.4248], ["C", 0.8333, 0.6667, 0.4248], ["C", 0.8333, 0.1667, 0.4248], ["Si", 1.0, 0.5, 0.383], ["Si", 0.1667, 0.8333, 0.383], ["Si", 0.0, 0.0, 0.383], ["Si", 0.1667, 0.3333, 0.383], ["Si", 0.3333, 0.6667, 0.383], ["Si", 0.3333, 0.1667, 0.383], ["Si", 0.5, 0.5, 0.383], ["Si", 0.6667, 0.8333, 0.383], ["Si", 0.5, 1.0, 0.383], ["Si", 0.6667, 0.3333, 0.383], ["Si", 0.8333, 0.6667, 0.383], ["Si", 0.8333, 0.1667, 0.383], ["C", 0.1667, 0.6667, 0.369], ["C", 0.3333, 0.0, 0.369], ["C", 0.1667, 0.1667, 0.369], ["C", 0.3333, 0.5, 0.369], ["C", 0.5, 0.8333, 0.369], ["C", 0.5, 0.3333, 0.369], ["C", 0.6667, 0.6667, 0.369], ["C", 0.8333, 0.0, 0.369], ["C", 0.6667, 0.1667, 0.369], ["C", 0.8333, 0.5, 0.369], ["C", 0.0, 0.8333, 0.369], ["C", 0.0, 0.3333, 0.369], ["H", 0.1667, 0.6667, 0.3454], ["H", 0.3333, 0.0, 0.3454], ["H", 0.1667, 0.1667, 0.3454], ["H", 0.3333, 0.5, 0.3454], ["H", 0.5, 0.8333, 0.3454], ["H", 0.5, 0.3333, 0.3454], ["H", 0.6667, 0.6667, 0.3454], ["H", 0.8333, 0.0, 0.3454], ["H", 0.6667, 0.1667, 0.3454], ["H", 0.8333, 0.5, 0.3454], ["H", 0.0, 0.8333, 0.3454], ["H", 0.0, 0.3333, 0.3454], ["Si", 0.9985, 0.4976, 0.9986], ["Si", 0.1717, 0.8349, 0.9982], ["Si", 0.9986, 0.9974, 0.999], ["Si", 0.169, 0.3319, 0.0005], ["Si", 0.3335, 0.6687, 0.9997], ["Si", 0.3346, 0.1665, 0.0009], ["Si", 0.5, 0.5024, 0.0006], ["Si", 0.6684, 0.8326, 0.9997], ["Si", 0.4985, 0.0021, 0.9992], ["Si", 0.6707, 0.333, 0.9986], ["Si", 0.8345, 0.6712, 0.0011], ["Si", 0.8363, 0.1643, 0.0018], ["C", 0.166, 0.6652, 0.0127], ["C", 0.3347, 0.0013, 0.0141], ["C", 0.1664, 0.1642, 0.0136], ["C", 0.3329, 0.5019, 0.0141], ["C", 0.5016, 0.8357, 0.0126], ["C", 0.503, 0.3348, 0.0131], ["C", 0.667, 0.6677, 0.0144], ["C", 0.8331, 0.9976, 0.0141], ["C", 0.6678, 0.1658, 0.0132], ["C", 0.8338, 0.5016, 0.0134], ["C", 0.0039, 0.8343, 0.0133], ["C", 0.0022, 0.3333, 0.0137], ["Si", 0.166, 0.6659, 0.055], ["Si", 0.3333, 0.0001, 0.0556], ["Si", 0.1662, 0.1655, 0.0555], ["Si", 0.3329, 0.5005, 0.0557], ["Si", 0.5005, 0.8341, 0.0552], ["Si", 0.5011, 0.3338, 0.0553], ["Si", 0.6665, 0.6667, 0.0559], ["Si", 0.833, 0.9991, 0.0557], ["Si", 0.6662, 0.1663, 0.0554], ["Si", 0.8333, 0.5002, 0.0553], ["Si", 0.0013, 0.8337, 0.0552], ["Si", 0.0009, 0.3339, 0.0555], ["C", 0.1667, 0.5, 0.0694], ["C", 0.3333, 0.8333, 0.0694], ["C", 0.1667, 1.0, 0.0694], ["C", 0.3333, 0.3333, 0.0694], ["C", 0.5, 0.6667, 0.0694], ["C", 0.5, 0.1667, 0.0694], ["C", 0.6667, 0.5, 0.0694], ["C", 0.8333, 0.8333, 0.0694], ["C", 0.6667, 1.0, 0.0694], ["C", 0.8333, 0.3333, 0.0694], ["C", 0.0, 0.6667, 0.0694], ["C", 0.0, 0.1667, 0.0694], ["Si", 0.1667, 0.5, 0.1113], ["Si", 0.3333, 0.8333, 0.1113], ["Si", 0.1667, 1.0, 0.1113], ["Si", 0.3333, 0.3333, 0.1113], ["Si", 0.5, 0.6667, 0.1113], ["Si", 0.5, 0.1667, 0.1113], ["Si", 0.6667, 0.5, 0.1113], ["Si", 0.8333, 0.8333, 0.1113], ["Si", 0.6667, 1.0, 0.1113], ["Si", 0.8333, 0.3333, 0.1113], ["Si", 0.0, 0.6667, 0.1113], ["Si", 0.0, 0.1667, 0.1113], ["C", 0.1667, 0.6667, 0.1252], ["C", 0.3333, 0.0, 0.1252], ["C", 0.1667, 0.1667, 0.1252], ["C", 0.3333, 0.5, 0.1252], ["C", 0.5, 0.8333, 0.1252], ["C", 0.5, 0.3333, 0.1252], ["C", 0.6667, 0.6667, 0.1252], ["C", 0.8333, 0.0, 0.1252], ["C", 0.6667, 0.1667, 0.1252], ["C", 0.8333, 0.5, 0.1252], ["C", 0.0, 0.8333, 0.1252], ["C", 0.0, 0.3333, 0.1252], ["Si", 0.1667, 0.6667, 0.1669], ["Si", 0.3333, 0.0, 0.1669], ["Si", 0.1667, 0.1667, 0.1669], ["Si", 0.3333, 0.5, 0.1669], ["Si", 0.5, 0.8333, 0.1669], ["Si", 0.5, 0.3333, 0.1669], ["Si", 0.6667, 0.6667, 0.1669], ["Si", 0.8333, 0.0, 0.1669], ["Si", 0.6667, 0.1667, 0.1669], ["Si", 0.8333, 0.5, 0.1669], ["Si", 0.0, 0.8333, 0.1669], ["Si", 0.0, 0.3333, 0.1669], ["C", 1.0, 0.5, 0.1807], ["C", 0.1667, 0.8333, 0.1807], ["C", 0.0, 0.0, 0.1807], ["C", 0.1667, 0.3333, 0.1807], ["C", 0.3333, 0.6667, 0.1807], ["C", 0.3333, 0.1667, 0.1807], ["C", 0.5, 0.5, 0.1807], ["C", 0.6667, 0.8333, 0.1807], ["C", 0.5, 1.0, 0.1807], ["C", 0.6667, 0.3333, 0.1807], ["C", 0.8333, 0.6667, 0.1807], ["C", 0.8333, 0.1667, 0.1807], ["Si", 1.0, 0.5, 0.2225], ["Si", 0.1667, 0.8333, 0.2225], ["Si", 0.0, 0.0, 0.2225], ["Si", 0.1667, 0.3333, 0.2225], ["Si", 0.3333, 0.6667, 0.2225], ["Si", 0.3333, 0.1667, 0.2225], ["Si", 0.5, 0.5, 0.2225], ["Si", 0.6667, 0.8333, 0.2225], ["Si", 0.5, 1.0, 0.2225], ["Si", 0.6667, 0.3333, 0.2225], ["Si", 0.8333, 0.6667, 0.2225], ["Si", 0.8333, 0.1667, 0.2225], ["C", 0.1667, 0.6667, 0.2365], ["C", 0.3333, 0.0, 0.2365], ["C", 0.1667, 0.1667, 0.2365], ["C", 0.3333, 0.5, 0.2365], ["C", 0.5, 0.8333, 0.2365], ["C", 0.5, 0.3333, 0.2365], ["C", 0.6667, 0.6667, 0.2365], ["C", 0.8333, 0.0, 0.2365], ["C", 0.6667, 0.1667, 0.2365], ["C", 0.8333, 0.5, 0.2365], ["C", 0.0, 0.8333, 0.2365], ["C", 0.0, 0.3333, 0.2365], ["H", 0.1667, 0.6667, 0.2601], ["H", 0.3333, 0.0, 0.2601], ["H", 0.1667, 0.1667, 0.2601], ["H", 0.3333, 0.5, 0.2601], ["H", 0.5, 0.8333, 0.2601], ["H", 0.5, 0.3333, 0.2601], ["H", 0.6667, 0.6667, 0.2601], ["H", 0.8333, 0.0, 0.2601], ["H", 0.6667, 0.1667, 0.2601], ["H", 0.8333, 0.5, 0.2601], ["H", 0.0, 0.8333, 0.2601], ["H", 0.0, 0.3333, 0.2601], ["O", 0.9725, 0.9059, 0.8086], ["O", 0.4474, 0.2383, 0.8614], ["O", 0.0015, 0.3327, 0.9061], ["O", 0.4891, 0.9816, 0.6412], ["Ta", 0.3365, 0.3285, 0.9395], ["N", 0.9696, 0.4784, 0.9608], ["Al", 0.5635, 0.375, 0.8362], ["Ta", 0.8787, 0.7789, 0.7714], ["O", 0.6603, 0.8214, 0.6425], ["N", 0.3752, 0.393, 0.744], ["O", 0.6391, 0.8188, 0.8626], ["Al", 0.1329, 0.1906, 0.6617], ["O", 0.7431, 0.4096, 0.8383], ["O", 0.1534, 0.336, 0.6397], ["N", 0.6834, 0.1687, 0.9127], ["Ta", 0.7668, 0.3542, 0.7302], ["Ta", 0.7634, 0.4667, 0.669], ["O", 0.046, 0.4894, 0.8185], ["O", 0.4954, 0.9653, 0.8625], ["Ta", 0.5097, 0.6807, 0.6651], ["O", 0.23, 0.538, 0.865], ["Ta", 0.8683, 0.4469, 0.8061], ["O", 0.826, 0.5352, 0.7091], ["O", 0.6599, 0.6771, 0.9142], ["O", 0.5804, 0.2882, 0.7429], ["O", 0.2182, 0.5224, 0.7192], ["Al", 0.8243, 0.5237, 0.9488], ["O", 0.8268, 0.6737, 0.9642], ["O", 0.0303, 0.8102, 0.7484], ["O", 0.2559, 0.2372, 0.6928], ["Al", 0.44, 0.7979, 0.7812], ["O", 0.4963, 0.3259, 0.919], ["O", 0.4601, 0.6984, 0.7512], ["N", 0.4833, 0.5143, 0.9629], ["Ta", 0.6236, 0.0634, 0.824], ["O", 0.8124, 0.6286, 0.6431], ["O", 0.7608, 0.0985, 0.8567], ["O", 0.6648, 0.3193, 0.6393], ["O", 0.9139, 0.6577, 0.8036], ["Al", 0.9396, 0.3066, 0.6641], ["O", 0.967, 0.4699, 0.6439], ["O", 0.1657, 0.9838, 0.8462], ["O", 0.9783, 0.9847, 0.9638], ["O", 0.8003, 0.9648, 0.912], ["O", 0.5306, 0.3601, 0.7985], ["Ta", 0.1704, 0.3709, 0.8866], ["Al", 0.2026, 0.6306, 0.8364], ["O", 0.9687, 0.8227, 0.9157], ["Ta", 0.1791, 0.3328, 0.7225], ["O", 0.4565, 0.0772, 0.8199], ["Al", 0.4068, 0.2305, 0.6771], ["Ta", 0.5178, 0.1684, 0.9318], ["O", 0.8467, 0.1643, 0.965], ["O", 0.4412, 0.7925, 0.6916], ["O", 0.8764, 0.4534, 0.7634], ["O", 0.0376, 0.2535, 0.6883], ["Ta", 0.6897, 0.6883, 0.8729], ["O", 0.1887, 0.8392, 0.6436], ["Ta", 0.0155, 0.7033, 0.8956], ["Al", 0.33, 0.7153, 0.7254], ["N", 0.6292, 0.953, 0.7911], ["Ta", 0.3422, 0.8899, 0.6709], ["O", 0.3479, 0.1803, 0.9639], ["Al", 0.2184, 0.8905, 0.7401], ["Al", 0.8502, 0.864, 0.9387], ["O", 0.6965, 0.6386, 0.7582], ["Ta", 0.099, 0.1145, 0.8223], ["Ta", 0.4921, 0.6658, 0.9375], ["O", 0.5567, 0.6276, 0.7007], ["O", 0.5749, 0.3818, 0.6843], ["O", 0.8631, 0.5272, 0.9103], ["O", 0.49, 0.5224, 0.6415], ["O", 0.3515, 0.6908, 0.9626], ["O", 0.8366, 0.1653, 0.6406], ["O", 0.2218, 0.7971, 0.7072], ["O", 0.7723, 0.2305, 0.8014], ["O", 0.1976, 0.8413, 0.9633], ["Ta", 0.8278, 0.0945, 0.7713], ["O", 0.6712, 0.8176, 0.9626], ["O", 0.4855, 0.0096, 0.9622], ["O", 0.565, 0.526, 0.8525], ["O", 0.8127, 0.319, 0.6887], ["O", 0.2087, 0.2348, 0.908], ["O", 0.0411, 0.2348, 0.7505], ["O", 0.3218, 0.8224, 0.7568], ["O", 0.021, 0.0269, 0.6434], ["Ta", 0.664, 0.9925, 0.8916], ["N", 0.6857, 0.332, 0.9599], ["N", 0.3619, 0.0181, 0.907], ["O", 0.3218, 0.1905, 0.6419], ["O", 0.2466, 0.2007, 0.7973], ["O", 0.1769, 0.7195, 0.9127], ["O", 0.293, 0.0725, 0.75], ["O", 0.882, 0.7389, 0.8615], ["O", 0.3448, 0.673, 0.6424], ["O", 0.3491, 0.5037, 0.9134], ["O", 0.9561, 0.141, 0.8048], ["Al", 0.0146, 0.7961, 0.8327], ["O", 0.4898, 0.8355, 0.917], ["Ta", 0.3622, 0.0427, 0.8636], ["Ta", 0.8641, 0.2992, 0.9378], ["Ta", 0.4094, 0.2604, 0.7657], ["O", 0.8487, 0.9354, 0.7595], ["O", 0.1083, 0.7196, 0.8534], ["O", 0.3434, 0.7301, 0.8134], ["O", 0.1301, 0.244, 0.854], ["Al", 0.3247, 0.8478, 0.9361], ["Al", 0.5294, 0.5876, 0.7391], ["O", 0.1845, 0.3245, 0.9646], ["O", 0.3938, 0.066, 0.6878], ["O", 0.7731, 0.1773, 0.7408]]}, "definitions": "The barrier for holes is the channel's valence edge less the insulator's, and that for electrons is the insulator's conduction edge less the channel's. By our own rule, the glass's valence edge passes over one filled level for every 20 anions, which in oxides usually puts it 0.2 to 0.7 eV under the highest, and with nitrogen can put it further. Its conduction edge passes over up to as many empty levels that are spread over fewer than ten atoms.", "run_times": ["r²SCAN and HSE06 on the channel's crystal (8 atoms): 8 s on 16 vCPUs (Intel Xeon).", "melt, quench and vibrations of the glass with PET-MAD, 6 runs (105 atoms): 2,579 to 3,092 s each on 4 vCPUs (AMD EPYC).", "r²SCAN relaxation of the glass in the DFT code, 6 runs (105 atoms): 155 to 717 s each on 16 vCPUs (AMD EPYC, Intel Xeon).", "levels of the glass in the DFT code, once with HSE06 and twice with dielectric-dependent PBE0, 6 runs (105 atoms): 257 to 639 s each on 16 vCPUs (AMD EPYC, Intel Xeon).", "melt and quench of the insulator on the channel with PET-MAD, 10 runs (279 atoms): 1,006 to 2,293 s each on 16 vCPUs (AMD EPYC).", "r²SCAN relaxation of the stack in the DFT code, 10 runs (375 atoms): 173 to 444 s each on 16 vCPUs (AMD EPYC, Intel Xeon)."]}